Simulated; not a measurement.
{"formula": "LaRhGa2Al4", "space_group": "P4/mmm", "property": "electric field gradients and quadrupole couplings", "method": {"name": "r²SCAN", "program": "dft", "known_error": "In our tests on 74 crystals, 83 quadrupole couplings of various elements lay typically 10% from the measured ones, and within 25% four times in five, though small ones can be far off."}, "notes": ["The gradients are for atoms at rest. Vzz is the tensor's principal value of largest size. A coupling is the size of eQVzz/h, for the isotope's tabulated quadrupole moment Q (Stone, IAEA, INDC(NDS)-0833, 2021)."], "caution": "Some of these results are doubtful; see the notes after them.", "structure": {"cell": {"a": 4.25, "c": 8.261}, "sites": [["La", "1a", 0, 0, 0], ["Rh", "1b", 0, 0, 0.5], ["Ga", "2h", 0.5, 0.5, 0.1477], ["Al", "4i", 0, 0.5, 0.3352]], "relaxed_in": "r²SCAN", "starting_structure": "a guess, made by putting other elements into another crystal's structure, and relaxing or resizing it with learned potentials"}, "values": {"sites": {"La": {"Vzz_1e21_V_per_m2": 8.5, "asymmetry": 0.0, "isotope": "139La", "quadrupole_coupling_size_MHz": 42.4, "highest_NQR_line_MHz": 9.08}, "Rh": {"Vzz_1e21_V_per_m2": 1.15, "asymmetry": 0.0}, "Ga": {"Vzz_1e21_V_per_m2": -0.54, "asymmetry": 0.0, "isotope": "69Ga", "quadrupole_coupling_size_MHz": 2.24, "highest_NQR_line_MHz": 1.12}, "Al": {"Vzz_1e21_V_per_m2": 2.34, "asymmetry": 0.28, "Vzz_axis": "at right angles to c", "isotope": "27Al", "quadrupole_coupling_size_MHz": 8.28, "highest_NQR_line_MHz": 2.45}}}, "ground_state": {"method": "r²SCAN", "program": "dft", "energy_above_hull_meV_per_atom": 0, "magnetic_order": "none"}, "notes_on_the_results": {"notes": ["By Löwdin's projections, Al's p orbital along the axis of Vzz holds 0.58 electrons, and the two across it 0.72 each on average. These counts move charge from anions to cations, so they compare only between sites with like neighbours, and to about 0.03 electron. In our tests an imbalance of under 0.2 electron followed the gradient poorly.", "At La, Rh and Ga, a coarser mesh of k-points may change the gradient by up to a quarter, or by 0.04 × 10²¹ V/m² where it is small."]}, "run_times": {"this_property": ["r²SCAN single point with electric field gradients (8 atoms, 2,700 k-points): 12 s on 16 vCPUs (AMD EPYC).", "r²SCAN single point with electric field gradients (8 atoms, 1,210 k-points): 16 s on 4 vCPUs (AMD EPYC).", "r²SCAN single point (8 atoms, 576 k-points): 16 s on 4 vCPUs (AMD EPYC).", "Together these used 5.3 vCPU-minutes."]}}